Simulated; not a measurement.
{"formula": "Cu2CdGeTe2S2", "space_group": "Fmm2", "property": "piezoelectric response", "method": {"name": "r²SCAN, from the Berry phases and stresses of strained cells, the Born charges and the vibrations at Γ, at 0 K", "program": "dft", "known_error": "In our tests of r²SCAN on three crystals like wurtzite, d₃₃ was 2 to 20% from the measured one, and a soft crystal's coefficients, or those whose electrons' and atoms' parts largely cancel, can be much further off."}, "notes": ["The coefficients are the independent ones of one domain, in Voigt's notation, with x along a and y in the plane of a and b. e is for a held strain, and d for a free crystal. Both change sign in the inverted crystal.", "The values leave out spin–orbit coupling.", "The remaining notes are on the crystal's structure and ground state.", "r²SCAN puts Cu's and Ag's filled d levels too high, so such a compound's gap is typically 0.6 to 1.1 eV too narrow, and can close."], "caution": "Some of these results are doubtful; see the notes after them.", "structure": {"cell": {"a": 8.24, "b": 8.286, "c": 11.227}, "sites": [["Cu", "8b", 0.25, 0.25, 0], ["Cd", "4a", 0, 0, 0.2054], ["Ge", "4a", 0, 0, 0.716], ["Te", "8c", 0, 0.2394, 0.8628], ["S", "8d", 0.2224, 0, 0.5915]], "relaxed_in": "r²SCAN", "starting_structure": "a calculated one from the Open Quantum Materials Database"}, "values": {"largest_longitudinal_e_C_per_m2": null, "largest_longitudinal_d_pC_per_N": null, "largest_shear_d_pC_per_N": null, "size_of_hydrostatic_d_pC_per_N": null, "largest_longitudinal_g_mV_m_per_N": null, "largest_thickness_coupling_k2_percent": null, "largest_shear_thickness_coupling_k2_percent": null, "largest_clamped_film_e31f_C_per_m2": null, "largest_harvesting_figure_GPa": null, "e_C_per_m2": null, "d_pC_per_N": null}, "ground_state": {"method": "r²SCAN", "program": "dft", "energy_above_hull_meV_per_atom": 64, "magnetic_order": "none"}, "notes_on_the_results": {"notes": ["The numbers that follow are only as calculated, and are too unsure to count as results. In r²SCAN the least direct gap is only 0.23 eV, under our limit of 0.3 eV, below which the response to a field may not be converged.", "Piezoelectric stress coefficients, with x along a and y in the plane of a and b: e₁₅ = 0.01, e₂₄ = 0.13, e₃₁ = 0.03, e₃₂ = 0.05 and e₃₃ = 0.20 C/m². Strain coefficients, for a free crystal, as calculated but too unsure to count: d₁₅ = 0.3, d₂₄ = 4.1, d₃₁ = −1.7, d₃₂ = −0.9 and d₃₃ = 4.2 pC/N.", "Elastic constants, with the atoms free and no field: C₁₁ = 101, C₁₂ = 29.8, C₁₃ = 52.4, C₂₂ = 109, C₂₃ = 47.1, C₃₃ = 78.9, C₄₄ = 31.7, C₅₅ = 30.7 and C₆₆ = 14.9 GPa.", "The longitudinal e is largest in size along c, at +0.20 C/m². Of that, +0.13 comes from the electrons with the atoms held, and +0.07 from the atoms' shifts, to which the vibration at 158 cm⁻¹ (73% Te and 24% Cd, by kinetic energy) gives +0.07.", "A plate's most nearly longitudinal thickness vibration has a coupling k² of up to 0.4%, with the plate's normal along c. Along it, the static permittivity with the cell held is 14.0, and the stiffness against stretching is 79 GPa. A shear thickness vibration's k² is up to 0.4%, with the normal along b. Its motion is along (x, y, z) = (0.00, 0.00, 1.00), with an e of 0.13 C/m² in size and a stiffness at zero field of 31.7 GPa. The static permittivity along that normal is 14.7.", "In a film that its substrate holds in the plane, the transverse coefficient e₃₁,f, which is the charge on its faces for a stretch in the plane, is up to 0.11 C/m² in size, with the film's normal along c. With that normal, e₃₁,f is −0.11 C/m² for a stretch along (x, y, z) = (1.00, 0.00, 0.00), against −0.07 for one across that. Of the −0.11, +0.54 comes from the electrons with the atoms held, and −0.65 from the atoms' shifts. The harvesting figure e₃₁,f²/ε is up to 0.09 GPa, with the normal along c, where the film's relative permittivity is 14.0.", "In size, the largest longitudinal d is 4.2 pC/N, along c. The largest voltage coefficient g of a plate with electrodes on its faces, which is d over the free crystal's permittivity, both along its normal, is 34.1 mV m/N, along c. The largest shear coefficient of any cut is 4.5 pC/N in size, with the field along (x, y, z) = (0.58, 0.00, 0.81), and the shear in a plane that contains the field. The hydrostatic coefficient, which is the polarisation that an equal pressure on all sides gives, is 1.7 pC/N in size. For a field along the polar axis, in whichever sense gives the larger result, the least of the three principal strain coefficients is −1.7 pC/N."]}, "run_times": {"this_property": ["r²SCAN DFPT Γ-point phonons, permittivity and Born charges with their ground state (8 atoms, 200 k-points, further k-points of its own for the field's response): 1.7 min on 16 vCPUs (AMD EPYC).", "r²SCAN single point with Berry-phase polarisation (8 atoms, 8×8×8 k-mesh): 35 s on 4 vCPUs (AMD EPYC).", "r²SCAN single point with Berry-phase polarisation, 6 runs (8 atoms, 8×8×8 k-mesh): 16 to 21 s each on 16 vCPUs (AMD EPYC), summing to 1.9 min.", "Together these used 61 vCPU-minutes."]}}